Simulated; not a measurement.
{"formula": "C18H24CuN2O16S2", "space_group": "P-1", "property": "relaxed structure and formation energy", "method": {"name": "r²SCAN+rVV10", "program": "dft", "known_error": "On molecular and organic crystals with hydrogen in our tests, none with a Hubbard U, it put 14 formation energies 0.1 eV per atom below their measured enthalpies, and made volumes 5% too small, on average. Its competing phases and elements may have used any of our builds. Put on one zero, their energies agreed within 0.13 meV per atom in nine of ten, but about one magnetic run in fifty ended in another state."}, "notes": ["The hull is built from a list of measured and predicted phases of these elements, in the same method. Most of those were relaxed by a learned potential and then loosely by DFT, which in a few left the potential's cell as it was.", "In our tests the cohesive energies of 22 transition metals missed by 0.4 eV per atom on average, and a compound carries its elements' errors in proportion.", "The formation energy leaves out zero-point energy, which matters with so much hydrogen, and in our tests those of compounds rich in N–H bonds lay 0.06 to 0.19 eV per atom below their measured enthalpies.", "The cohesive energy is relative to free atoms, and not to free molecules.", "An organic compound can lie far above the hull and still keep, since its bonds change only over high barriers.", "The groups are judged by their atoms' distances, and leave out bonds to metals.", "A label such as H1 counts that element's sites, in the structure's order.", "The formation energy is relative to N₂ molecules, H₂ molecules, fcc Cu, graphite, O₂ molecules and orthorhombic S₈.", "Our list of phases has no other structure of this formula, so none was compared.", "r²SCAN binds monovalent Cu in oxides too weakly against divalent Cu and the metal, by about 0.1 eV for each Cu atom in our test against measurement. So it makes Cu₂O unstable against CuO and Cu, though the real one is stable.", "Without a U, the gap in r²SCAN+rVV10 of a compound with moments on an open d shell can be several times too narrow.", "r²SCAN+rVV10 can choose the wrong magnetic order, or give one to a crystal that really has none."], "caution": "Some of these results are doubtful; see the notes after them.", "structure": {"cell": {"a": 5.095, "b": 5.437, "c": 20.938, "alpha": 84.3, "beta": 88.91, "gamma": 84.54}, "sites": [["N", "2i", 0.1334, 0.5624, 0.1903], ["H", "2i", 0.0183, 0.5306, 0.3597], ["H", "2i", 0.0638, 0.4258, 0.7996], ["H", "2i", 0.0836, 0.1652, 0.441], ["H", "2i", 0.2752, 0.18, 0.1952], ["H", "2i", 0.2508, 0.6393, 0.9711], ["H", "2i", 0.2087, 0.0859, 0.6575], ["H", "2i", 0.2736, 0.2917, 0.9035], ["H", "2i", 0.2745, 0.7297, 0.7386], ["H", "2i", 0.3201, 0.5103, 0.5322], ["H", "2i", 0.4044, 0.7335, 0.0293], ["H", "2i", 0.4367, 0.3803, 0.1392], ["H", "2i", 0.4693, 0.047, 0.9109], ["Cu", "1a", 0, 0, 0], ["C", "2i", 0.0678, 0.2803, 0.109], ["C", "2i", 0.1862, 0.3947, 0.3562], ["C", "2i", 0.223, 0.1917, 0.4017], ["C", "2i", 0.2456, 0.3447, 0.1604], ["C", "2i", 0.3677, 0.4214, 0.3059], ["C", "2i", 0.3775, 0.9521, 0.6533], ["C", "2i", 0.4402, 1.0172, 0.3966], ["C", "2i", 0.4139, 0.7501, 0.6992], ["C", "2i", 0.4686, 0.7953, 0.4437], ["O", "2i", 0.1406, 0.8642, 0.2695], ["O", "2i", 0.1721, 0.1201, 0.0737], ["O", "2i", 0.1639, 0.6214, 0.8947], ["O", "2i", 0.2314, 0.6889, 0.0153], ["O", "2i", 0.3031, 0.7577, 0.4865], ["O", "2i", 0.3478, 0.1565, 0.9339], ["O", "2i", 0.3205, 0.3573, 0.5643], ["O", "2i", 0.4424, 0.2852, 0.7848], ["S", "2i", 0.306, 0.6667, 0.2443]], "relaxed_in": "r²SCAN+rVV10", "before_relaxation": {"source": "a measured one from the Crystallography Open Database", "space_group": "P-1", "cell": {"a": 5.181, "b": 5.655, "c": 21.236, "alpha": 83.63, "beta": 87.43, "gamma": 84.98}, "sites": [["N", "2i", 0.121, 0.5205, 0.1915], ["H", "2i", 0.0307, 0.4664, 0.3593], ["H", "2i", 0.0317, 0.4147, 0.817], ["H", "2i", 0.0975, 0.1412, 0.4349], ["H", "2i", 0.2524, 0.177, 0.1897], ["H", "2i", 0.2546, 0.6845, 0.9764], ["H", "2i", 0.2588, 0.0837, 0.6609], ["H", "2i", 0.2686, 0.3003, 0.9111], ["H", "2i", 0.3247, 0.7601, 0.737], ["H", "2i", 0.3302, 0.4617, 0.5353], ["H", "2i", 0.3772, 0.7568, 0.0259], ["H", "2i", 0.4007, 0.3506, 0.1409], ["H", "2i", 0.4264, 0.0965, 0.9032], ["Cu", "1a", 0, 0, 0], ["C", "2i", 0.0592, 0.2672, 0.1072], ["C", "2i", 0.173, 0.3561, 0.3553], ["C", "2i", 0.2132, 0.1615, 0.4004], ["C", "2i", 0.2309, 0.3174, 0.1591], ["C", "2i", 0.3487, 0.3847, 0.3039], ["C", "2i", 0.4012, 0.9735, 0.657], ["C", "2i", 0.424, 0.9972, 0.3944], ["C", "2i", 0.4402, 0.7798, 0.7023], ["C", "2i", 0.4598, 0.7832, 0.4416], ["O", "2i", 0.1262, 0.8083, 0.2686], ["O", "2i", 0.1661, 0.1229, 0.0702], ["O", "2i", 0.1667, 0.6391, 0.8952], ["O", "2i", 0.241, 0.71, 0.0143], ["O", "2i", 0.2972, 0.755, 0.487], ["O", "2i", 0.3332, 0.1705, 0.9287], ["O", "2i", 0.3438, 0.3622, 0.5664], ["O", "2i", 0.4649, 0.3289, 0.7864], ["S", "2i", 0.2882, 0.6218, 0.2431]]}}, "values": {"formation_energy_eV_per_atom": -0.589, "energy_above_hull_meV_per_atom": 182, "cohesive_energy_eV_per_atom": 4.72, "band_gap_eV": 1.65, "gap_is_direct": false, "least_direct_gap_eV": 1.68, "density_g_per_cm3": 1.88, "volume_Å3_per_atom": 9.12, "magnetic_order": "ferromagnetic", "kind_of_order_is_decided_in_this_method": false, "net_moment_μB_per_formula_unit": 1.0, "covalent_groups_of_non_metals_per_formula_unit": {"C9H8NO6S": 2, "H2O": 4}, "dimensions_of_bonding": 0, "is_polar": false, "nearest_neighbours_Å": {"H–O": 0.97, "N–H": 1.02, "H–C": 1.08, "C–O": 1.23, "C–C": 1.39, "O–S": 1.44, "Cu–O": 1.97}, "neighbours": {"N": "1 H at 1.02 Å, 1 C at 1.46 Å and 1 S at 1.62 Å (C–N–S 118°)", "H1, H3, H4, H6, H8 and H11": "1 C at 1.08 to 1.10 Å", "H2": "1 N at 1.02 Å, facing 1 O at 2.04 Å (N–H···O 162°)", "H5, H9 and H10": "1 O at 0.99 to 1.02 Å, facing 1 O at 1.57 to 1.68 Å (O–H···O 157 to 175°)", "H7 and H12": "1 O at 0.97 to 0.98 Å, facing 1 O at 1.82 to 1.98 Å (O–H···O 135 to 143°)", "Cu": "6 O (2 at 1.97, 2 at 1.98 and 2 at 2.40 Å) [CuO₆ octahedron, uneven bonds, angles 87 to 93°]", "C1 and C9": "2 O at 1.23 to 1.31 Å (123 to 126° apart) and 1 C at 1.48 to 1.51 Å", "C2, C3, C6 and C8": "1 H at 1.08 Å and 2 C at 1.39 to 1.40 Å (C–C–C 119 to 120°)", "C4": "2 H at 1.09 and 1.10 Å (108° apart), 1 N at 1.46 Å and 1 C at 1.51 Å (N–C–C 111°)", "C5": "2 C at 1.39 Å (121° apart) and 1 S at 1.77 Å", "C7": "3 C (1 at 1.39, 1 at 1.40 and 1 at 1.48 Å)", "O1 and O8": "1 S at 1.44 Å", "O2": "1 C at 1.27 Å and 1 Cu at 1.98 Å (C–O–Cu 125°)", "O3 and O5": "1 C at 1.23 to 1.25 Å", "O4": "2 H at 0.99 Å (109° apart) and 1 Cu at 1.97 Å", "O6": "2 H at 0.97 and 0.98 Å (109° apart) and 1 Cu at 2.40 Å", "O7": "1 H at 1.02 Å and 1 C at 1.31 Å", "S": "2 O at 1.44 Å (120° apart), 1 N at 1.62 Å and 1 C at 1.77 Å"}, "lowest_mixture_of_other_formulas": [{"formula": "H2O", "space_group": "R-3", "share_of_atoms": 0.333, "formation_energy_eV_per_atom": -1.067, "structure_is_from": "the Materials Project"}, {"formula": "NH4HCO3", "space_group": "Pccn", "share_of_atoms": 0.318, "formation_energy_eV_per_atom": -0.965, "structure_is_from": "the Materials Project"}, {"formula": "C", "share_of_atoms": 0.23}, {"formula": "CO2", "space_group": "Pa-3", "share_of_atoms": 0.071, "formation_energy_eV_per_atom": -1.384, "structure_is_from": "the Materials Project"}, {"formula": "CuS2", "space_group": "Pnnm", "share_of_atoms": 0.048, "formation_energy_eV_per_atom": -0.214, "structure_is_from": "the Materials Project"}], "energy_above_that_mixture_meV_per_atom": 182}, "measured": ["Measured at 291 K: a = 5.181 Å, b = 5.655 Å, c = 21.236 Å, α = 83.63°, β = 87.43° and γ = 84.98° (Zeitschrift für Kristallographie - New Crystal Structures 223, 267, 2008; COD 8102296). The relaxed volume is 6.7% smaller. In the measured cell, the relaxed fractional coordinates put the farthest atom 0.40 Å from its measured place."], "notes_on_the_results": {"notes": ["DFT reaches this structure both by itself and after a learned potential has taken the relaxation's first steps. No distortion of lower symmetry was looked for, except any that an order of spins or orbitals brings, so the crystal may be unstable against one.", "Another state ties with parallel spins, which are shown by convention.", "The lowest orders that were compared lie within 1 meV per magnetic atom of each other, so in this method the crystal would order only below about 10 K, if at all, unless other pairs of spins couple more strongly.", "Its volume ends 7% smaller than in the measured structure from which it began. The calculation leaves out thermal and zero-point expansion.", "The strongest bonds, judged by their lengths, form separate CuC₁₈O₁₆N₂H₂₄S₂ groups, and the shortest contact between those is H–O at 1.57 Å. Between atoms other than H it is O–O at 2.58 Å.", "The magnetic order is undecided, since the lowest states are too close to rank with confidence.", "The gap depends on the order: in r²SCAN+rVV10 and on the same k-points, another state, with opposed spins and no net moment, has a gap that is 0.10 eV wider.", "The band gap is indirect, from the zone-boundary point k = (0, 0.5, 0) to Γ. Both edges of the gap belong to the minority spin. The least direct gap within one spin lies at Γ. Here k is in the reciprocal axes of the conventional cell."]}, "run_times": {"relaxation_and_ground_state": ["The learned potential PET-MAD, first guess at the structure, which DFT may not use (63 atoms): 41 s on 4 vCPUs (Intel Xeon).", "r²SCAN+rVV10 single point, 14 runs: from 12 s (63 atoms, 16 k-points, light settings) to 38 s (63 atoms, 18 k-points, spin-polarised) on 16 vCPUs (Intel Xeon), summing to 5.5 min.", "r²SCAN+rVV10 relaxation, 5 runs (spin-polarised): from 53 s (63 atoms, 12 k-points, 12 steps) to 2.6 min (63 atoms, 25 k-points, 13 steps) on 16 vCPUs (Intel Xeon), summing to 8.6 min.", "r²SCAN+rVV10 single point with band energies, 2 runs (63 atoms, 72 k-points, spin-polarised): 92 s (bands at 50 k-points) and 2.3 min (bands at 74 k-points) on 16 vCPUs (Intel Xeon).", "Together these used 4.8 vCPU-hours."]}}